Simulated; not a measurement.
{"material": "amorphous SiO₂/largely crystalline HfO₂ with an oxide layer of 75% Nb and 25% Te", "family": "dipole layers between amorphous silica and largely crystalline hafnia", "design": {"dopant": "Te", "codopant": "Nb", "share": 75}, "added_cations_1e14_per_cm2": {"Nb": 5.44, "Te": 1.81}, "method": "Learned potentials made this structure. NEP89 quenched the two films, and PET-MAD relaxed them, and then, with every mass set to 25 u, melted the middle of the stack at 5000 K, held it at 3200 K for 4.5 ps, cooled it to 1400 K in 9 ps and then to 100 K, and relaxed it. r²SCAN at 500 eV (PAW, Γ point, dipole correction) then relaxed it for up to 12 steps, towards 0.12 eV/Å. Atoms tagged 0 stayed where the potentials put them, and those tagged 2 moved as one body. The undoped stacks' and crystalline oxides' values were calculated beforehand in the DFT code, with the same PAW files. A threshold shift is the vacuum step of a blank, which is the same stack with a layer of HfO₂, less this stack's.", "check_against_measurements": "This method missed its check: for six elements, differences between mean shifts were 0.32 V off, where 0.25 was allowed and predicting no change gives 0.44. That supports a large change's direction, and not its size. The other quantities are unchecked. No measured shift was compared for Nb. No measured shift was compared for Te.", "limits": "There is no silicon channel, gate metal or fixed charge, and the layer was put at the interface by hand. The potentials have no explicit long-range electrostatics. PET-MAD's energies favour large dipoles more than r²SCAN's do, so it probably exaggerates differences between layers. The slab's free faces can set its gap. The melt's height is fixed by an assumed volume for each oxide, which the added thickness mostly repeats.", "note": "This is one small glass. Its step scatters from glass to glass by 0.6 to 1.2 V, depending on the layer, so only the mean of many is a prediction. A state's shares are as the DFT code divides it among the atoms, and another division would give other shares.", "zero_of_the_shifts": "The blank only adds HfO₂ to HfO₂, which should shift nothing, yet its vacuum step lies 0.26 ± 0.05 V from that of the stack with no layer, for an unknown cause. So the zero of these shifts is unsure by about that much, and those from the blank were mostly more negative than the measured ones.", "threshold_shift_of_all_cells_V": {"mean": -0.487, "standard_error": 0.064, "cells": 126, "mean_from_the_stack_with_no_layer": -0.21}, "r2SCAN": {"vacuum_step_hafnia_less_silica_eV": -1.376, "slab_gap_eV": 3.322, "highest_filled_state_shares": {"O": 0.95, "Si": 0.0, "Hf": 0.03, "Nb": 0.01, "Te": 0.01}, "lowest_empty_state_shares": {"O": 0.34, "Si": 0.0, "Hf": 0.03, "Nb": 0.52, "Te": 0.11}, "threshold_shift_V": 0.024, "largest_force_left_eV_per_angstrom": 0.065, "dopants": {"Nb": {"effective_coordination_number": 4.41, "oxygen_bond_angstrom": 1.902, "share_of_its_oxygens_on_Si": 0.15, "share_of_its_oxygens_on_Hf": 0.54}, "Te": {"effective_coordination_number": 3.64, "oxygen_bond_angstrom": 1.964, "share_of_its_oxygens_on_Si": 0.0, "share_of_its_oxygens_on_Hf": 0.62}}, "Si_O_Si_bridges": 45, "oxygens_on_one_Si": 6, "O_O_bonds": 0}, "structure_from_the_learned_potentials": {"cell_angstrom": [10.5, 10.5, 30.0], "elements": "O O O O Si O O Si O Si O Si O O O O O Si Si O O Si Si Si O Si O O O Si O O O Si Si O O O Si O Si O O Si O Si O O Si O O O O O Si O O O O O O Si O Si Si O O O Si O O Si O O Hf O O O O O Hf O Hf Hf O O O Hf Hf O Hf Hf O O Hf Hf O O O O O O O O O Hf O O Hf Hf O O O O O O O Hf O O O Hf Hf Hf O Hf Hf O O O Hf O O O Hf O O O Hf O Hf O Hf O Nb Te O O O Nb O O O Nb Nb O Te O O O Nb O O O O O O O O Nb O", "tags": "111010101100111010101010011111110101000001110000000000011001110011110001112212122212112122222111111122121221212212112121112111222212211221112122111111111111111111111111111", "positions_angstrom": [[10.275, 5.659, 11.969], [7.77, 8.476, 9.668], [9.269, 3.326, 11.946], [5.884, 2.443, 5.668], [0.162, 4.124, 12.265], [0.564, 1.267, 5.583], [6.94, 1.922, 12.128], [8.22, 1.629, 8.468], [8.821, 6.157, 9.685], [5.556, 5.232, 11.322], [4.979, 0.571, 7.433], [3.121, 4.092, 7.85], [7.021, 9.767, 11.796], [1.014, 9.533, 9.813], [2.178, 8.711, 19.081], [8.508, 2.124, 5.428], [0.517, 3.818, 13.796], [9.2, 8.319, 6.045], [1.582, 8.17, 9.207], [8.0, 7.351, 5.439], [5.661, 0.84, 10.078], [5.835, 0.018, 8.686], [5.661, 5.886, 14.426], [1.862, 1.843, 8.945], [3.276, 1.653, 5.799], [4.538, 7.615, 9.276], [8.3, 2.203, 9.941], [3.096, 4.83, 9.3], [9.36, 10.394, 10.971], [9.89, 6.689, 10.821], [6.873, 4.307, 10.975], [0.69, 7.018, 9.91], [7.012, 6.582, 7.716], [8.322, 9.14, 11.045], [3.934, 6.487, 6.337], [3.073, 8.005, 9.853], [9.583, 1.3, 7.664], [5.411, 6.386, 5.643], [4.66, 1.943, 6.617], [0.157, 7.94, 5.396], [6.974, 6.236, 6.115], [5.484, 8.632, 18.722], [3.042, 2.27, 10.019], [7.833, 3.002, 11.262], [1.915, 0.639, 7.853], [9.534, 1.0, 6.061], [1.792, 3.168, 7.982], [2.84, 7.321, 5.478], [8.152, 7.243, 8.676], [7.395, 0.229, 8.28], [2.162, 9.77, 5.592], [4.149, 7.168, 7.779], [7.429, 4.682, 5.796], [3.195, 5.057, 6.562], [1.643, 8.293, 5.975], [4.704, 0.448, 12.464], [5.294, 6.489, 10.245], [9.048, 9.944, 5.794], [7.467, 2.858, 7.71], [5.596, 7.446, 14.815], [4.259, 4.232, 11.451], [6.089, 0.612, 11.634], [4.41, 3.12, 7.707], [1.981, 0.748, 6.208], [2.953, 3.822, 10.602], [0.604, 1.557, 9.924], [5.364, 8.998, 9.03], [1.536, 3.884, 11.385], [7.337, 3.072, 6.102], [9.196, 7.953, 7.648], [1.437, 8.235, 7.572], [0.434, 0.178, 10.757], [9.207, 2.278, 15.104], [0.422, 8.857, 20.916], [2.229, 0.554, 24.176], [0.476, 6.953, 24.601], [4.696, 6.429, 17.309], [2.232, 9.801, 22.592], [9.546, 1.288, 19.894], [5.73, 9.808, 22.589], [9.228, 0.556, 24.174], [5.729, 7.281, 22.79], [9.046, 9.908, 20.468], [5.729, 0.558, 24.173], [4.1, 5.861, 20.185], [8.903, 10.02, 15.161], [5.729, 2.031, 22.783], [7.69, 2.217, 19.051], [7.48, 8.395, 23.072], [7.48, 4.513, 24.546], [5.729, 5.808, 24.177], [0.48, 3.141, 23.074], [3.98, 4.512, 24.549], [0.476, 3.537, 20.945], [5.89, 4.342, 16.898], [5.564, 8.369, 16.537], [7.091, 2.672, 17.013], [3.818, 3.415, 20.918], [2.115, 6.253, 18.356], [6.691, 5.04, 18.54], [0.479, 4.511, 24.546], [9.23, 7.276, 22.78], [4.194, 0.516, 20.182], [7.482, 6.955, 24.599], [7.508, 8.684, 20.98], [7.48, 3.145, 23.072], [2.229, 7.274, 22.786], [8.498, 0.621, 17.377], [3.978, 8.393, 23.076], [9.088, 4.979, 20.532], [7.479, 9.763, 24.547], [0.478, 9.76, 24.543], [1.701, 1.178, 19.781], [2.229, 2.024, 22.785], [3.276, 0.971, 17.559], [7.222, 0.424, 19.871], [3.977, 6.954, 24.604], [5.88, 4.637, 20.403], [9.23, 2.027, 22.785], [2.943, 9.237, 14.174], [7.376, 5.841, 20.914], [2.251, 4.856, 20.487], [3.978, 3.144, 23.074], [3.814, 7.454, 18.925], [7.625, 3.32, 20.897], [2.416, 10.008, 20.546], [2.229, 5.804, 24.178], [5.728, 4.559, 22.591], [3.978, 1.704, 24.6], [3.98, 9.762, 24.55], [3.764, 2.315, 19.06], [7.478, 1.705, 24.598], [9.227, 9.804, 22.589], [7.619, 8.198, 16.953], [5.753, 9.669, 20.415], [9.23, 4.553, 22.588], [0.479, 1.702, 24.604], [0.561, 6.094, 20.568], [0.515, 7.505, 19.112], [3.976, 8.537, 20.924], [9.229, 5.807, 24.172], [2.121, 6.617, 15.441], [0.48, 8.39, 23.072], [2.231, 4.553, 22.593], [0.208, 3.474, 15.675], [8.525, 6.448, 17.117], [4.442, 5.023, 15.155], [9.204, 6.443, 18.931], [5.069, 10.198, 15.876], [2.936, 5.512, 16.44], [1.348, 0.267, 12.103], [5.761, 5.808, 12.812], [2.056, 3.588, 18.962], [9.777, 9.514, 16.726], [2.941, 0.201, 13.201], [6.877, 5.171, 15.25], [7.793, 1.218, 15.681], [4.196, 3.67, 17.572], [0.999, 9.987, 16.441], [9.217, 7.927, 11.658], [3.159, 10.285, 16.203], [5.75, 2.706, 19.385], [3.493, 8.597, 16.979], [9.916, 4.905, 16.347], [0.322, 2.27, 17.306], [2.769, 1.232, 14.688], [9.749, 9.193, 18.729], [10.15, 7.551, 16.85], [9.257, 3.654, 18.942], [0.399, 2.491, 19.149], [1.993, 3.908, 16.098]]}, "structure_after_r2SCAN": {"cell_angstrom": [10.5, 10.5, 30.0], "elements": "O O O O Si O O Si O Si O Si O O O O O Si Si O O Si Si Si O Si O O O Si O O O Si Si O O O Si O Si O O Si O Si O O Si O O O O O Si O O O O O O Si O Si Si O O O Si O O Si O O Hf O O O O O Hf O Hf Hf O O O Hf Hf O Hf Hf O O Hf Hf O O O O O O O O O Hf O O Hf Hf O O O O O O O Hf O O O Hf Hf Hf O Hf Hf O O O Hf O O O Hf O O O Hf O Hf O Hf O Nb Te O O O Nb O O O Nb Nb O Te O O O Nb O O O O O O O O Nb O", "tags": "111010101100111010101010011111110101000001110000000000011001110011110001112212122212112122222111111122121221212212112121112111222212211221112122111111111111111111111111111", "positions_angstrom": [[10.273, 5.702, 11.964], [7.753, 8.477, 9.659], [9.279, 3.366, 11.911], [5.884, 2.443, 5.668], [0.173, 4.166, 12.213], [0.564, 1.267, 5.583], [6.952, 1.959, 12.119], [8.22, 1.629, 8.468], [8.815, 6.164, 9.69], [5.564, 5.251, 11.275], [4.979, 0.571, 7.433], [3.121, 4.092, 7.85], [7.011, 9.803, 11.774], [1.057, 9.575, 9.819], [2.31, 8.959, 18.951], [8.508, 2.124, 5.428], [0.605, 3.89, 13.72], [9.2, 8.319, 6.045], [1.579, 8.196, 9.207], [8.0, 7.351, 5.439], [5.669, 0.874, 10.055], [5.835, 0.018, 8.686], [5.775, 6.053, 14.325], [1.862, 1.843, 8.945], [3.276, 1.653, 5.799], [4.53, 7.623, 9.268], [8.301, 2.204, 9.937], [3.111, 4.839, 9.287], [9.351, 10.399, 10.923], [9.874, 6.725, 10.819], [6.874, 4.319, 10.932], [0.662, 7.068, 9.906], [7.012, 6.582, 7.716], [8.305, 9.16, 11.026], [3.934, 6.487, 6.337], [3.067, 8.001, 9.849], [9.583, 1.3, 7.664], [5.411, 6.386, 5.643], [4.66, 1.943, 6.617], [0.157, 7.94, 5.396], [6.974, 6.236, 6.115], [5.622, 8.881, 18.583], [3.043, 2.275, 10.023], [7.842, 3.029, 11.239], [1.915, 0.639, 7.853], [9.534, 1.0, 6.061], [1.792, 3.168, 7.982], [2.84, 7.321, 5.478], [8.152, 7.243, 8.676], [7.395, 0.229, 8.28], [2.162, 9.77, 5.592], [4.149, 7.168, 7.779], [7.429, 4.682, 5.796], [3.195, 5.057, 6.562], [1.643, 8.293, 5.975], [4.71, 0.515, 12.425], [5.298, 6.489, 10.194], [9.048, 9.944, 5.794], [7.467, 2.858, 7.71], [5.742, 7.622, 14.69], [4.264, 4.257, 11.446], [6.098, 0.656, 11.61], [4.41, 3.12, 7.707], [1.981, 0.748, 6.208], [2.964, 3.838, 10.587], [0.591, 1.583, 9.906], [5.351, 9.01, 9.034], [1.525, 3.926, 11.313], [7.337, 3.072, 6.102], [9.196, 7.953, 7.648], [1.437, 8.235, 7.572], [0.422, 0.208, 10.744], [9.246, 2.584, 15.04], [0.54, 9.12, 20.776], [2.349, 0.841, 24.04], [0.596, 7.24, 24.464], [4.849, 6.648, 17.207], [2.352, 10.088, 22.456], [9.654, 1.544, 19.794], [5.85, 10.095, 22.452], [9.348, 0.842, 24.038], [5.849, 7.568, 22.653], [9.161, 10.163, 20.326], [5.849, 0.845, 24.037], [4.239, 6.118, 20.06], [9.073, 10.312, 15.022], [5.849, 2.318, 22.647], [7.792, 2.485, 18.924], [7.6, 8.682, 22.936], [7.6, 4.799, 24.409], [5.849, 6.094, 24.041], [0.601, 3.427, 22.938], [4.1, 4.799, 24.413], [0.599, 3.802, 20.81], [6.0, 4.563, 16.785], [5.702, 8.571, 16.4], [7.147, 2.855, 16.904], [3.919, 3.683, 20.788], [2.251, 6.482, 18.276], [6.867, 5.225, 18.403], [0.599, 4.797, 24.41], [9.35, 7.563, 22.644], [4.32, 0.771, 20.077], [7.602, 7.242, 24.463], [7.628, 8.954, 20.848], [7.6, 3.432, 22.936], [2.349, 7.56, 22.65], [8.604, 0.848, 17.239], [4.098, 8.68, 22.94], [9.202, 5.248, 20.389], [7.6, 10.05, 24.411], [0.598, 10.047, 24.407], [1.832, 1.433, 19.668], [2.349, 2.31, 22.649], [3.446, 1.168, 17.47], [7.341, 0.678, 19.715], [4.097, 7.24, 24.468], [6.006, 4.908, 20.272], [9.35, 2.313, 22.649], [2.997, 9.38, 14.133], [7.497, 6.119, 20.764], [2.375, 5.125, 20.338], [4.099, 3.431, 22.938], [3.957, 7.706, 18.8], [7.747, 3.602, 20.768], [2.55, 10.26, 20.411], [2.349, 6.091, 24.042], [5.849, 4.846, 22.454], [4.098, 1.99, 24.464], [4.1, 10.049, 24.413], [3.881, 2.561, 18.95], [7.598, 1.992, 24.462], [9.347, 10.091, 22.453], [7.759, 8.422, 16.801], [5.883, 9.928, 20.272], [9.35, 4.84, 22.452], [0.599, 1.989, 24.468], [0.673, 6.362, 20.445], [0.647, 7.77, 18.996], [4.107, 8.795, 20.788], [9.349, 6.093, 24.036], [2.241, 6.794, 15.347], [0.6, 8.677, 22.935], [2.351, 4.839, 22.457], [0.341, 3.677, 15.614], [8.709, 6.699, 16.946], [4.551, 5.23, 15.08], [9.337, 6.69, 18.759], [5.199, 10.396, 15.745], [3.047, 5.703, 16.364], [1.294, 0.324, 12.112], [5.809, 5.905, 12.721], [2.164, 3.842, 18.831], [9.913, 9.772, 16.588], [2.938, 0.323, 13.133], [6.992, 5.328, 15.129], [7.886, 1.454, 15.559], [4.295, 3.911, 17.466], [1.145, 10.242, 16.365], [9.185, 7.95, 11.663], [3.294, 10.491, 16.104], [5.86, 2.955, 19.288], [3.626, 8.789, 16.856], [10.107, 5.148, 16.285], [0.44, 2.473, 17.207], [2.847, 1.402, 14.595], [9.867, 9.44, 18.59], [10.307, 7.811, 16.691], [9.384, 3.904, 18.816], [0.515, 2.733, 19.053], [2.142, 4.086, 15.943]]}, "run_times": ["melt and quench of 2 cells with the learned potential PET-MAD, 64 runs (171 atoms): 3,088 to 7,959 s each on 4 vCPUs (AMD EPYC, Intel Xeon).", "r²SCAN relaxation, 128 runs (171 atoms): 127 to 1,144 s each on 16 vCPUs (AMD EPYC, Intel Xeon).", "HSE06 single point, 4 runs (171 atoms): 452 to 833 s each on 16 vCPUs (AMD EPYC, Intel Xeon)."]}